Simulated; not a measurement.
{"formula": "Sm3FeAlS7", "space_group": "P6_3", "property": "spontaneous polarisation and its reversal", "method": {"name": "r²SCAN, by the Berry phase along a path from a relaxed non-polar structure, at 0 K", "program": "Our DFT code, with our own scripts for that structure, the path, the branch and the barrier", "known_error": "The error of these figures isn't known, since our tests against measurement counted no such run."}, "notes": ["Of six far references that were found, DFT was given only the two that a learned potential, PET-OMat, chose after relaxing each itself. No value here is the potential's.", "References were sought only in the crystal's primitive cell. An antipolar order that needs a larger cell wasn't tried, and could lie far lower, even below the crystal.", "The search can miss a real ferroelectric, as in our tests it did NaNO₂, which reverses by turning its groups.", "The remaining notes are on the crystal's structure and ground state.", "Sm is calculated as trivalent, with its 4f electrons held in the core, so their moment and levels are left out. Its PAW file is pslibrary's, regenerated with an added f projector that was set by agreement with VASP.", "Sm's empty 4f level may really lie below the conduction band, and narrow the gap.", "r²SCAN can choose the wrong magnetic order, or give one to a crystal that really has none."], "caution": "Some of these results are doubtful; see the notes after them.", "structure": {"cell": {"a": 9.79, "c": 6.169}, "sites": [["Sm", "6c", 0.1528, 0.377, 0], ["Fe", "2a", 0, 0, 0.3202], ["Al", "2b", "1/3", "2/3", 0.4231], ["S", "2b", "1/3", "2/3", 0.784], ["S", "6c", 0.0935, 0.5714, 0.2738], ["S", "6c", 0.0985, 0.2347, 0.5797]], "relaxed_in": "r²SCAN", "starting_structure": "a calculated one from the Materials Project"}, "values": {"spontaneous_polarisation_μC_per_cm2": null, "switching_barrier_upper_bound_meV_per_atom": null, "polar_well_depth_upper_bound_meV_per_atom": null, "ideal_switching_field_upper_bound_MV_per_cm": null}, "ground_state": {"method": "r²SCAN", "program": "our DFT code", "energy_above_hull_meV_per_atom": 3, "magnetic_order_without_4f_moments": "antiferromagnetic"}, "notes_on_the_results": {"notes": ["This run failed a check, so its figures are only in these notes, as calculated, and aren't given as values. The route that was found is so long and so high that it says little of the crystal's own polarisation.", "The polarisation came out as 32.4 μC/cm², along −c. The polarisation is the change from the reference, a non-polar structure halfway to the reversed crystal, on the one branch that the Berry phase follows over 10 points of a path from there to the crystal, which are interpolated and not relaxed. It is the charge that this route carries, and one that moves other atoms, or turns whole molecules, can give another size or the opposite sign.", "Relaxed with its symmetry held, the reference has space group P-1, and came out 202 meV per atom above the crystal.", "With its own axes and origin, it has a = 6.438 Å, b = 9.416 Å, c = 9.609 Å, alpha = 61.96°, beta = 89.03° and gamma = 84.92°, with Sm at 2i (0.1839, 0.793, 0.7984), Sm at 2i (0.2976, 0.8149, 0.3996), Sm at 2i (0.3015, 0.366, 0.816), Fe at 1a (0, 0, 0), Fe at 1d (0.5, 0, 0), Al at 2i (0.2466, 0.4443, 0.2185), S at 1b (0, 0, 0.5), S at 1c (0, 0.5, 0), S at 1e (0.5, 0.5, 0), S at 1h (0.5, 0.5, 0.5), S at 2i (0.0327, 0.6099, 0.6234), S at 2i (0.2101, 0.1052, 0.1145), S at 2i (0.2539, 0.727, 0.1398), S at 2i (0.2919, 0.097, 0.7695) and S at 2i (0.4585, 0.2137, 0.3597).", "From the reference to the crystal, the crystal's sites move along the polarisation by Sm +0.30, Fe −0.13, Al +0.78, S1 +0.07, S2 +0.17 and S3 −0.19 Å, measured from the mean of the S atoms. The largest shift in any direction is 1.50 Å, of Al.", "Barrier to reversal: 202 meV per atom, since the reference is the top of the path. Another route could be easier.", "Ideal switching field: 119 MV/cm, from the path's steepest slope of the energy against the polarisation, with the whole crystal turning over at once. Real crystals switch at far lower fields, by moving the walls between domains, if they don't break down first.", "The path has a gap at every point that was calculated, and the reference's is 0.81 eV.", "Another reference, in space group P-1, lies 231 meV per atom above the crystal. Its unrelaxed path's barrier is 286 meV per atom. By that route the polarisation would be 51.7 μC/cm² along −c, since other atoms end in other places, and so more or less charge is carried across the crystal.", "The search found only far references, which take a large shear, or a shift of over 1.2 Å for some atom or 0.56 Å as a root mean square. A real crystal may well not switch by so long a route.", "The remaining notes are on the crystal's structure and ground state.", "A distortion to a lower symmetry strains the crystal by up to 0.5% and shifts atoms by up to 0.04 Å, which is averaged out in the structure that is given.", "Without a U, the gap in r²SCAN of a compound with moments on an open d shell can be several times too narrow."]}, "run_times": {"this_property": ["The learned potential PET-OMat, screening of polarisation-switching paths (24 atoms, 6 paths): 23 s on 4 vCPUs (Intel Xeon).", "Our DFT code, r²SCAN relaxation, 4 runs (24 atoms, 45 k-points, spin-polarised): from 27 s (2 steps) to 3.0 min (15 steps) on 16 vCPUs (AMD EPYC), summing to 5.2 min.", "Our DFT code, r²SCAN single point, 2 runs (24 atoms, 80 k-points, spin-polarised): 46 to 57 s each on 16 vCPUs (AMD EPYC).", "Our DFT code, r²SCAN single point with band energies, 5 runs (24 atoms, 80 k-points, spin-polarised): from 35 s (bands at 59 k-points) to 1.8 min (bands at 160 k-points) on 16 vCPUs (AMD EPYC), summing to 5.8 min.", "Our DFT code, r²SCAN single point with Berry-phase polarisation, 20 runs (24 atoms, 45 k-points, spin-polarised): 22 to 62 s each on 16 vCPUs, summing to 14 min.", "Together these used 7.2 vCPU-hours."]}}